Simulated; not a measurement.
{"what": "The least recoil energy that knocks O off a surface, as in sputtering and in the ion step of plasma atomic layer etching", "surface": "α-cristobalite SiO₂(101) with 4.9 F per nm²", "kick": "It's given to the O atom, 50° from the outward normal, towards one azimuth that was drawn at random from those with no atom straight ahead.", "series": "Other records change the material, its ending, the modifier, its coverage, the kicked atoms or the angle.", "method": "Born–Oppenheimer molecular dynamics in plane-wave PAW DFT, with r²SCAN in VASP, a cutoff of 400 eV and no dipole correction. It has Γ alone, Gaussian smearing of 0.08 eV, whose free energy it follows, and the PAW files F, H, O and Si.", "search": "The kicked atoms are given one common velocity, and the rest start still, at 0 K. Velocity Verlet moves them on VASP's forces, with no thermostat and a time step that keeps each move under about 0.1 Å. As bonds stretch, the electrons are solved again from spin-polarised starts, and a lower state is taken. A trial near the threshold then goes back to about where that state became the lower. The energy that it still gains is added to the outward motion of the kicked atoms and their ligands. A trial ends once the leading atom has turned back, or has come clear, with whatever it carries, by 2.5 Å more than the covalent radii's sum and at least 4 Å, or by 0.8 Å less once it's over the whole slab and pulled by under 0.2 eV/Å. One that does neither in 1.6 ps or 700 steps, or that nears the slab's next image, counts as not leaving. One that is clear counts as leaving if it has energy to spare. That is its kinetic energy along the normal, less the binding that remains and the numerical drift of the total energy, of which a hot molecule, or one with atoms that weren't kicked, is charged only its rise's share. The binding comes from the slab and the fragment calculated apart, each neutral and as it stands. Kicks are tried until one that takes it off and one that doesn't lie within 6%. That assumes that a stronger kick never does less, which can fail where the atom runs into others or can take them with it. Where that seemed likely, a weaker kick was tried too.", "limits": "This is one site and one direction, and counts only the first flight. What leaves is taken to be neutral, and the electrons stay in their lowest state that was found. Their total spin is free to change, which a real flight may be too quick for, and would then cost more. There are no vibrations, which would spread the threshold, and no spin–orbit coupling, which would lower it for a heavy open-shell atom. It isn't the ion energy at which sputtering begins, since an ion passes on only part of its energy, and that has to be turned outwards.", "check_against_measurements": "Three thresholds in r²SCAN were checked against electron-beam damage. A threshold's largest part is the energy to free an atom, which was checked by 24 elements' cohesive energies, without zero-point or spin–orbit terms. In r²SCAN those are a mean of 0.36 eV (6%) off, and the differences between elements 0.51 eV (25%), of which 94% have the right sign. The three thresholds meet the marks that were set beforehand, and those differences miss theirs, of 20%. Neither check has a surface of this sort, so it's unchecked.", "slab": "F₈H₈O₅₆Si₃₂, over 163 Å². The slab was cut from the bulk crystal, with two sheets of tetrahedra. Its lowest layers are held at the bulk's places, and their cut bonds are capped with H. Its top was annealed with the learned potential PET-MAD-S 1.6, and r²SCAN+rVV10 then chose among several forms. Its lattice is r²SCAN+rVV10's, from our DFT code. Its free atoms were relaxed in r²SCAN in VASP, to a largest force of 0.04 eV/Å.", "threshold_in_r²SCAN": {"eV": 13.7, "between_eV": [13.32, 14.05], "found": "as the middle of those two kicks, to within 2.7%", "the_O_leaves_just_above_it_as": "O", "ratio_to_the_frozen_removal_energy": 1.44}, "the_kicked_atoms": {"about": "In r²SCAN, before the kick. Bonds are judged by distance, up to 1.25 times the covalent radii's sum, but none is counted between a compound's cations, and only one for an H on a non-metal. Bader's charges scatter by about 0.1 e between like atoms.", "kicked_mass_Da": 16.0, "depth_of_the_O_under_the_highest_atom_Å": 1.42, "bonds_to_the_rest_Å": {"O–Si": [1.61, 1.61]}, "in_the_way": "Going straight, a kicked O would pass 1.35 Å from Si 80. They're 1.61 Å apart at rest, and their covalent radii sum to 1.77. So it probably has to squeeze past, and the threshold may not be a measure of its bonds alone.", "Bader_charges_e": {"the_kicked_O": -1.61, "mean_of_the_atoms_that_hold_it": {"Si": 3.24}}, "the_slab's_gap_on_these_k_points_eV": 7.09}, "frozen_removal_energy": {"about": "The energy to take the kicked atoms far away with every atom frozen, theirs and the slab's, as single points on the r²SCAN structure. The slab and the free atoms are each neutral, and each the lowest that a few starting spins led to. The other methods start from r²SCAN's electronic states, and only rVV10 has long-range dispersion. Nothing relaxes, so it's more than a desorption energy.", "eV": {"r²SCAN": 9.5, "r²SCAN+rVV10": 9.56, "PBEsol": 9.66, "RPBE": 8.74, "HSE06": 9.27}, "the_methods": "agree that it costs energy", "spread_eV": 0.92, "spread_%_of_r²SCAN's": 9.7, "moments_in_r²SCAN_μB": {"free O": 2, "the slab that is left": 0.0}}, "trials_in_r²SCAN": [{"kick_eV": 13.32, "outcome": "the O turned back", "after_fs": 92, "steps_calculated": 50, "highest_rise_Å": 1.86, "gained_by_changes_of_spin_state_eV": 0.06, "drift_of_the_total_energy_%_of_the_kick": 0.8}, {"kick_eV": 14.05, "outcome": "O leaves", "after_fs": 176, "steps_calculated": 81, "highest_rise_Å": 4.26, "kinetic_energy_along_the_normal_eV": 0.29, "binding_that_remains_eV": 0.01, "spare_eV": 0.18, "gained_by_changes_of_spin_state_eV": 0.06, "drift_of_the_total_energy_%_of_the_kick": 0.7}, {"kick_eV": 21.16, "outcome": "O leaves", "after_fs": 61, "steps_calculated": 75, "highest_rise_Å": 4.59, "kinetic_energy_along_the_normal_eV": 4.1, "binding_that_remains_eV": 0.01, "spare_eV": 3.99, "gained_by_changes_of_spin_state_eV": 0.16, "drift_of_the_total_energy_%_of_the_kick": 0.4}], "the_slowest_flight_that_left": {"about": "In r²SCAN, after the kick of 14.05 eV. The rise, the kinetic energy and the pull are along the normal, for the centre of mass of the kicked atoms with any ligands that hung on them, less any that have broken away. Their moment is that within the PAW spheres, which hold only part of it.", "columns": ["fs", "rise_Å", "kinetic_energy_eV", "the_cell's_potential_energy_eV", "pull_back_eV_per_Å", "moment_μB"], "rows": [[6.75, 0.54, 4.64, 4.64, 2.8, 0.0], [14.6, 1.04, 2.15, 8.01, 4.68, 0.5], [27.37, 1.54, 0.81, 9.68, 1.67, 1.22], [48.18, 2.02, 0.27, 11.41, 0.51, 1.43], [79.83, 2.51, 0.19, 12.36, -0.12, 1.54], [109.83, 3.01, 0.28, 12.56, -0.15, 1.56], [136.83, 3.52, 0.3, 12.26, 0.0, 1.57], [163.83, 4.03, 0.3, 11.36, 0.01, 1.57]], "hardest_pull_eV_per_Å": 6.34, "at_a_rise_of_Å": 0.85, "as_O_comes_clear": {"angle_from_the_normal_deg": 43, "kinetic_energy_of_its_sideways_motion_eV": 0.26, "kinetic_energy_of_the_slab_eV": 3.08, "largest_move_of_an_atom_of_the_slab_Å": 0.91}}, "least_energy_of_a_particle_that_could_give_the_kick": {"about": "By the kinematics of one elastic head-on collision, from the r²SCAN threshold. They hold only for one direct hit from behind the atom, as by an electron that has crossed a thin foil, and aren't thresholds for a plasma's ions.", "an_ion_eV": {"He": 21.4, "Ne": 13.9, "Ar": 16.8, "Kr": 25.4, "Xe": 35.3}, "an_electron_keV": 91.6}, "tests_of_the_method": {"The frozen removal energy in r²SCAN on a shifted 2×2 mesh": {"eV": 9.51, "difference_eV": 0.0, "difference_%": 0.0}}, "structure": {"about": "In Å, with atoms counted from 0.", "cell": [[12.857, 0.0, 0.0], [-2.052, 12.692, 0.0], [0.0, 0.0, 22.2]], "symbols": ["O", "O", "O", "O", "Si", "Si", "Si", "Si", "O", "O", "O", "O", "Si", "Si", "Si", "Si", "O", "O", "O", "O", "O", "O", "O", "O", "Si", "Si", "Si", "Si", "O", "O", "O", "O", "Si", "Si", "Si", "Si", "O", "O", "O", "O", "O", "O", "O", "O", "O", "O", "O", "O", "O", "O", "O", "O", "Si", "Si", "Si", "Si", "O", "O", "O", "O", "Si", "Si", "Si", "Si", "O", "O", "O", "O", "O", "O", "O", "O", "Si", "Si", "Si", "Si", "O", "O", "O", "O", "Si", "Si", "Si", "Si", "O", "O", "O", "O", "H", "H", "H", "H", "H", "H", "H", "H", "F", "F", "F", "F", "F", "F", "F", "F"], "positions": [[7.535, 10.621, 3.332], [5.86, 1.102, 3.332], [11.262, 7.448, 3.332], [2.133, 4.275, 3.332], [8.264, 12.061, 3.355], [6.589, 2.542, 3.355], [-0.866, 8.888, 3.355], [2.862, 5.715, 3.355], [9.266, 0.518, 3.774], [5.539, 3.691, 3.774], [10.942, 10.037, 3.774], [1.812, 6.864, 3.774], [3.929, 9.813, 3.843], [2.254, 0.294, 3.843], [7.656, 6.64, 3.843], [11.383, 3.467, 3.843], [5.402, 9.162, 3.898], [1.675, 12.335, 3.898], [9.129, 5.989, 3.898], [0.0, 2.816, 3.898], [4.058, 11.358, 4.29], [2.383, 1.84, 4.29], [7.785, 8.186, 4.29], [11.512, 5.013, 4.29], [6.907, 9.536, 4.345], [5.232, 0.017, 4.345], [10.634, 6.363, 4.345], [1.505, 3.19, 4.345], [9.48, 12.096, 4.414], [7.806, 2.577, 4.414], [0.351, 8.923, 4.414], [4.078, 5.75, 4.414], [9.104, 1.719, 4.848], [5.376, 4.892, 4.848], [10.778, 11.238, 4.848], [1.649, 8.065, 4.848], [2.952, 9.021, 4.866], [-0.775, 12.194, 4.866], [6.68, 5.848, 4.866], [10.407, 2.675, 4.866], [6.927, 10.151, 5.842], [5.252, 0.632, 5.842], [10.654, 6.978, 5.842], [1.525, 3.805, 5.842], [8.911, 1.137, 6.343], [5.183, 4.31, 6.343], [10.585, 10.656, 6.343], [1.456, 7.483, 6.343], [5.642, 8.456, 7.355], [1.915, 11.628, 7.355], [9.368, 5.283, 7.354], [0.239, 2.109, 7.354], [6.388, 9.889, 7.339], [4.713, 0.369, 7.339], [10.115, 6.715, 7.339], [0.985, 3.542, 7.339], [5.351, 11.046, 7.769], [3.676, 1.527, 7.768], [9.078, 7.873, 7.769], [-0.052, 4.7, 7.768], [9.51, 1.283, 7.84], [5.782, 4.456, 7.84], [-1.671, 10.801, 7.839], [2.055, 7.628, 7.839], [10.981, 0.626, 7.92], [7.252, 3.798, 7.92], [-0.201, 10.144, 7.919], [3.526, 6.971, 7.919], [2.195, 9.178, 8.269], [-1.532, 12.352, 8.267], [5.922, 6.006, 8.268], [9.649, 2.833, 8.267], [5.033, 7.341, 8.342], [1.306, 10.514, 8.342], [8.76, 4.168, 8.341], [12.488, 0.995, 8.341], [7.604, 9.926, 8.399], [5.929, 0.407, 8.399], [11.33, 6.752, 8.399], [2.201, 3.579, 8.399], [5.178, 12.255, 8.824], [3.503, 2.736, 8.824], [8.905, 9.082, 8.824], [-0.224, 5.908, 8.823], [8.53, 0.507, 8.854], [4.802, 3.68, 8.854], [10.206, 10.026, 8.853], [1.076, 6.852, 8.853], [8.755, 12.333, 2.0], [7.08, 2.814, 2.0], [-0.375, 9.16, 2.0], [3.353, 5.987, 2.0], [3.405, 9.703, 2.474], [1.73, 0.184, 2.474], [7.132, 6.53, 2.474], [10.859, 3.357, 2.474], [5.067, 7.907, 9.816], [1.34, 11.08, 9.816], [8.796, 4.734, 9.816], [12.526, 1.561, 9.815], [4.957, 11.688, 10.276], [3.282, 2.167, 10.275], [8.684, 8.515, 10.275], [-0.445, 5.34, 10.275]], "held_atoms": [0, 1, 2, 3, 4, 5, 6, 7, 8, 9, 10, 11, 12, 13, 14, 15, 16, 17, 18, 19, 20, 21, 22, 23, 24, 25, 26, 27, 28, 29, 30, 31, 88, 89, 90, 91, 92, 93, 94, 95], "kicked_atoms": [84], "direction_of_the_kick": [-0.141, -0.753, 0.643], "moves_of_over_0.2_Å_by_the_end_of_the_trial_at_14.05_eV": {"O 40": [0.26, -0.07, -0.01], "O 46": [-0.18, 0.05, -0.07], "O 48": [0.27, -0.17, -0.12], "O 49": [0.13, -0.08, 0.15], "O 50": [0.15, -0.33, 0.17], "O 51": [-0.13, -0.23, 0.0], "Si 52": [0.23, -0.15, -0.04], "Si 54": [0.09, -0.3, 0.05], "Si 55": [-0.11, -0.23, 0.09], "O 56": [0.09, -0.25, -0.12], "O 58": [-0.02, -0.36, -0.01], "O 59": [-0.08, -0.18, 0.11], "Si 60": [-0.32, -0.33, 0.17], "Si 62": [-0.04, -0.13, -0.16], "O 64": [-0.22, -0.2, 0.13], "O 66": [0.03, 0.07, -0.42], "O 67": [0.08, 0.18, -0.05], "O 68": [-0.18, -0.04, 0.15], "O 69": [-0.19, -0.22, 0.17], "O 70": [-0.08, -0.06, 0.18], "O 71": [-0.28, -0.33, 0.32], "Si 74": [-0.1, -0.22, 0.15], "Si 75": [-0.19, -0.2, 0.05], "O 76": [0.17, -0.23, 0.04], "O 77": [0.24, 0.04, -0.18], "O 79": [-0.15, -0.33, 0.11], "Si 80": [0.06, -0.21, -0.11], "Si 82": [0.16, -0.32, -0.07], "Si 83": [0.08, -0.15, 0.12], "O 84": [0.94, -4.77, 4.26], "O 85": [-0.18, 0.07, -0.05], "O 86": [0.22, -0.45, -0.25], "O 87": [0.17, -0.24, 0.07], "F 97": [-0.49, -0.15, 0.0], "F 98": [-0.27, -0.12, 0.12], "F 100": [-0.61, -0.51, -0.46], "F 101": [0.19, -0.12, 0.1], "F 102": [0.29, -0.12, 0.0]}}, "run_times": ["r²SCAN relaxation in VASP (104 atoms): 497 s on 32 vCPUs (AMD EPYC).", "single point in VASP (r²SCAN), 6 runs (103 to 104 atoms): 70 to 330 s each on 32 vCPUs (AMD EPYC).", "single points of a free atom or molecule in VASP, in several spin states (r²SCAN) (1 atoms): 37 s on 16 vCPUs (AMD EPYC).", "a leg of a r²SCAN trajectory in VASP, 7 runs (104 atoms): 1,717 to 4,710 s each on 32 vCPUs (AMD EPYC, Intel Xeon).", "single points in VASP (r²SCAN, r²SCAN+rVV10, PBEsol, RPBE), 2 runs (103 to 104 atoms): 120 to 131 s each on 32 vCPUs (AMD EPYC).", "single points of a free atom or molecule in VASP, in several spin states (r²SCAN, r²SCAN+rVV10, PBEsol, RPBE) (1 atoms): 45 s on 16 vCPUs (AMD EPYC).", "r²SCAN single point in VASP, with Bader's charges by critic2 (104 atoms): 110 s on 32 vCPUs (AMD EPYC).", "single points in VASP (r²SCAN, HSE06), 2 runs (103 to 104 atoms): 410 to 435 s each on 32 vCPUs (AMD EPYC).", "single points of a free atom or molecule in VASP, in several spin states (r²SCAN, HSE06) (1 atoms): 55 s on 16 vCPUs (AMD EPYC)."]}